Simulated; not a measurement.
{"formula": "PdSn", "space_group": "Pnma", "property": "lattice thermal conductivity", "of": {"temperature_K": 600}, "method": {"name": "the phonons' Boltzmann equation with three-phonon, four-phonon and isotope scattering but none by electrons, and wave-like tunnelling between branches, on forces from r²SCAN", "program": "The DFT code, phono3py 4.13 and FourPhonon 1.3, with our own scripts for the force constants", "known_error": "In our tests near 300 K, some in PBEsol, crystals that were too anharmonic for this method or had imaginary modes came out at 0.3 to 4 times the measured value."}, "notes": ["In r²SCAN the crystal has no gap, or one of under 0.1 eV. Heat that electrons carry, which is most of a good metal's, is left out, and so is their scattering of phonons. In our test, InAs, InSb and black phosphorus, whose calculated gaps are under 0.1 eV, came within 13% of their measured conductivities. Cu, TiC and θ-TaN came within 15% of the lattice's part in published calculations that have that scattering, but W was 4 times as high. Al was about 2 to 3.5 times as high as published even without it. TiN, HfN, TaC and NbC, which were checked for their high values, were 4 to 9 times as high as published lattice parts.", "The supercells' electrons are smeared by 0.2 eV, which weakens any anomaly that comes from the Fermi surface.", "Wavevectors q are in the reciprocal axes of the conventional cell.", "The values leave out spin–orbit coupling."], "caution": "Some of these results are doubtful; see the notes after them.", "structure": {"cell": {"a": 6.095, "b": 3.945, "c": 6.478}, "sites": [["Pd", "4c", 0.009, 0.25, 0.1924], ["Sn", "4c", 0.1927, 0.25, 0.5916]], "relaxed_in": "r²SCAN", "starting_structure": "a measured one from the Crystallography Open Database"}, "values": {"conductivity_W_per_m_K": null}, "ground_state": {"method": "r²SCAN", "program": "dft", "energy_above_hull_meV_per_atom": 0, "magnetic_order": "none"}, "notes_on_the_results": {"notes": ["The conductivity isn't settled, since in displacements as large as thermal motion's at 600 K the cubic forces are 32.0% of the harmonic ones, and we trust force constants of the lattice at rest only up to 30%. Its phonons' widths are on average 4.7% of their frequencies. The fitted force constants give no imaginary phonon.", "The solution itself came to 1.57 W/(m K), as a mean over directions. That and the figures below may be far off, and count as no values. In our tests, crystals that were too anharmonic mostly came out at 0.4 to 0.9 times their measured conductivities, but CuI at 4 times. The force constants were fitted to the forces in 140 randomly displaced supercells, without the long-range forces of Born charges, which need a gap.", "By direction, the solution came to 1.95 W/(m K) along a, 1.47 along b and 1.31 along c.", "The heat capacity is 2.11 MJ/(m³ K). In displacements as large as classical thermal motion's, the cubic forces are 32% of the harmonic ones. The strongest bonds set that figure, which says little of a loosely held atom. Over all the modes, most of which carry little heat, the phonons' widths are on average 4.7% of their frequencies. Four-phonon collisions make 14% of the scattering of those that carry the heat.", "Half of the heat is carried by phonons below 47 cm⁻¹, and nine tenths below 115, in a spectrum that reaches 190. Half is carried by free paths of over 6.1 nm, in modes that hold 2.0% of the heat capacity. Half is carried by phonons that are faster than 2.0 km/s, and half by those that live longer than 3.0 ps. These medians follow whichever modes still carry the heat, so more scattering can raise them.", "By frequency, in steps of 20 cm⁻¹ from zero, the shares of the heat are 11, 30, 23, 11, 8, 9 and 5%, with 3% above 140. By branch, counted from the lowest at each wavevector, the first 6 carry 26, 18, 24, 5, 2 and 2%, and the other 18 together 23%.", "These are the 8 modes with the largest shares of the heat on this mesh of 1,215 wavevectors, each with its number of equivalent wavevectors, its frequency, speed and lifetime, and their joint share: branch 3 at q = (1/9, 0, 0), ×2, 24 cm⁻¹, 3.9 km/s, 31 ps, 2.9%; branch 3 at q = (0, 1/15, 0), ×2, 21 cm⁻¹, 3.7 km/s, 32 ps, 2.5%; branch 3 at q = (0, 1/15, 1/9), ×4, 31 cm⁻¹, 3.7 km/s, 14 ps, 2.0%; branch 3 at q = (0, 0, 1/9), ×2, 20 cm⁻¹, 3.4 km/s, 27 ps, 1.8%; branch 3 at q = (1/9, 0, 1/9), ×4, 35 cm⁻¹, 4.0 km/s, 9.2 ps, 1.6%; branch 3 at q = (1/9, 1/15, 1/9), ×8, 44 cm⁻¹, 4.1 km/s, 4.5 ps, 1.4%; branch 1 at q = (1/9, 1/15, 1/9), ×8, 16 cm⁻¹, 2.0 km/s, 17 ps, 1.3%; branch 3 at q = (1/9, 1/15, 0), ×4, 38 cm⁻¹, 4.4 km/s, 6.1 ps, 1.2%. The modes nearest Γ also stand for the longer waves that the mesh misses, so their shares, and those of the lowest frequencies, depend on the mesh.", "It would be 16% higher without four-phonon scattering, the same with one isotope of each element, and the same by relaxation times, which treat every collision as resisting the flow. Tunnelling between modes gives 14% of it, or 0.22 W/(m K), which is left out of the shares of the heat above. Tunnelling isn't calculated again for any figure in grains, with one isotope or without four-phonon scattering. Our own correction for the longest sound waves, which phono3py's mesh samples poorly, gives 8% of the conductivity. In grains of 100 nm, whose walls scatter every phonon, it is 1.37 W/(m K), or 87% as much.", "At 600 K its phonons are strongly damped. Heat then also shifts their frequencies, which is left out, and can change the value by a third or more.", "A separate calculation of its harmonic spectrum, by frozen waves, found no imaginary mode at its own wavevectors.", "The remaining notes are on the crystal's structure and ground state.", "Learned potentials relaxed some other structures of this formula and put them higher, and DFT didn't calculate them, so one may still be lower."]}, "run_times": {"this_property": ["Drawing of randomly displaced supercells: 2 s on 4 vCPUs (AMD EPYC).", "r²SCAN single point, 144 runs: from 13 s (24 atoms, 42 k-points) to 65 s (40 atoms, 4×4×4 k-mesh) on 16 vCPUs (AMD EPYC), summing to 68 min.", "phono3py and FourPhonon, phonon Boltzmann transport with three-phonon scattering and randomly sampled four-phonon processes, after a fit of force constants to given forces (8 atoms, 1,215 three-phonon q-points): 5.0 min on 16 vCPUs (AMD EPYC).", "Together these used 19 vCPU-hours."]}}